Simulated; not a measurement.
{"formula": "Rb2Pu2O5", "space_group": "P4/mmm", "property": "refractive index and optical absorption", "method": {"name": "r²SCAN by independent particles, moved to HSE06's gap, without excitons, local fields, phonons or spin–orbit coupling", "program": "dft", "known_error": "In our test on PbTe, whose gap spin–orbit coupling nearly closes, this method falsely made it a solar cell of 28% efficiency."}, "notes": ["Spin–orbit coupling, which is left out, splits a partly filled f shell, and may change the gap and this spectrum markedly.", "The onsets share the error of HSE06's gap. We have no test on such magnets, and in our tests on four magnetic dioxides of actinides HSE06 missed the measured gap by 0.3 eV on average.", "The remaining notes are on the crystal's structure and ground state.", "A partly filled 5f shell has several states in r²SCAN, and a calculation can end in one that is up to 0.1 eV per atom above the lowest, with another gap and another ranking of the magnetic orders.", "r²SCAN puts the filled 5f levels of plutonium too high and the empty ones too low, so the real gap may be much wider than r²SCAN's, as it was by 1.5 to 2 eV in our tests of three dioxides.", "The ground state's two gaps alone don't show whether spin–orbit coupling has inverted the bands.", "With spin–orbit coupling a gap in r²SCAN is usually too narrow, unless the bands are inverted, so it needn't be nearer the real one than the gap without.", "r²SCAN can choose the wrong magnetic order, or give one to a crystal that really has none."], "caution": "Some of these results are doubtful; see the notes after them.", "structure": {"cell": {"a": 4.316, "c": 9.051}, "sites": [["Rb", "1a", 0, 0, 0], ["Rb", "1b", 0, 0, 0.5], ["Pu", "2h", 0.5, 0.5, 0.2368], ["O", "1c", 0.5, 0.5, 0], ["O", "4i", 0, 0.5, 0.2709]], "relaxed_in": "r²SCAN", "starting_structure": "a calculated one from the Materials Project"}, "values": {"refractive_index_at_long_wavelengths": 2.06, "electronic_permittivity": 4.24, "refractive_index_at_589_nm": 2.18, "refractive_index_at_589_nm_by_polarisation": {"across c": 2.29, "along c": 1.95}, "birefringence_at_long_wavelengths": 0.33, "birefringence_at_589_nm": 0.464, "abbe_number": null, "onset_of_direct_absorption_at_1_per_μm_eV": 2.68, "onset_above_band_gap_eV": 0.38, "onset_of_direct_absorption_at_10_per_μm_eV": 3.21, "direct_absorption_at_589_nm_per_μm": 0, "efficiency_of_an_ideal_solar_cell_0.5_μm_thick_by_direct_absorption_percent": 7.6}, "ground_state": {"method": "r²SCAN", "program": "dft", "energy_above_hull_meV_per_atom": 127, "magnetic_order": "antiferromagnetic"}, "notes_on_the_results": {"notes": ["Spin–orbit coupling takes much of r²SCAN's gap, so this spectrum, which lacks it, may be far from the real one.", "Every transition is moved up by 2.12 eV, which makes the least direct gap 2.62 eV, as in HSE06. The band gap in HSE06 is 2.30 eV, and without phonons nothing is absorbed between the two.", "The transition across r²SCAN's least direct gap is forbidden or nearly so: its Kane energy 2|p|²/m is under 0.01 eV. No transition at that point up to 3.0 eV higher has a mean Kane energy of 1 eV.", "Some polarisation reaches 1 per μm at 2.66 eV, and at 2.77 eV all of them do, a spread of 0.11 eV. By axis, it is first reached at 2.67 eV across c and 2.77 eV along c.", "Up to 10 eV, the mean ε₂, smoothed by 0.1 eV, has peaks of 4.1 at 4.0 eV, 2.0 at 5.4 eV and 3.8 at 7.6 eV.", "The mean index rises by 0.1497 from 656 to 486 nm, for an Abbe number of 7.9, which doesn't count, since the crystal absorbs at or near those wavelengths.", "Sunlight (AM1.5G) offers 8.9 mA/cm² above the band gap of 2.30 eV, of which a film 500 nm thick on a mirror, with no reflection at its front, absorbs 4.1 by direct transitions. With only the radiative loss of a perfect absorber with that gap, a film's efficiency would be 7.6%. With so indirect a gap a real film also absorbs with a phonon's help, as silicon does, and could be far more efficient. That is as uncertain as the absorption near the edge.", "The shift exceeds the gap that it corrects, so the strength of the absorption near the edge is uncertain. Where that absorption is strong, the index is uncertain too, even at long wavelengths. In a magnet one shift for all transitions is crude, and those within an ion's own shell, which colour many such crystals, are missing. Its magnetic order, with its orbitals, has less symmetry than the given structure, and so adds to any difference between polarisations. Domains, or warmth, would average that part out. With Pu, spin–orbit coupling could lower the edge by anything from almost nothing to about 1.2 eV, and no value from this spectrum is corrected for that. If p, d or f levels of Pu form a band edge, spin–orbit coupling mixes them, which can brighten a weak or forbidden transition, though not one that parity forbids, and can shrink the spread between polarisations. r²SCAN misplaces the f levels of Pu, so the transitions from or to them are unreliable.", "The order of its spins splits polarisations that the given structure makes alike, so the spread of the onsets is unsure, and the birefringence may owe something to that order.", "The remaining notes are on the crystal's structure and ground state.", "The ground state's moments on plutonium are the spins alone, without the orbital moments that spin–orbit coupling brings. The real moments on plutonium, and their order, may be quite different, or they may vanish.", "A distortion to a lower symmetry shifts atoms by up to 0.06 Å, which is averaged out in the structure that is given."]}, "run_times": {"this_property": ["HSE06 single point with band energies, 2 runs (18 atoms, 30 k-points, bands at 8 k-points, spin-polarised): 6.5 to 8.2 min each on 16 vCPUs (Intel Xeon).", "PBEsol+U single point, 2 runs (18 atoms, 12 k-points, spin-polarised): 26 s to 3.1 min each on 4 vCPUs (Intel Xeon).", "PBEsol+U search for the lowest filling of the orbitals (18 atoms, 12 k-points, spin-polarised, light settings): 12 min on 4 vCPUs (Intel Xeon).", "r²SCAN single point with independent-particle optics, 2 runs (18 atoms, 128 k-points, spin-polarised): 77 s (1 k-point for the optics, 73 empty bands) and 17 min (115 empty bands, k·p interpolation between the k-points) on 16 vCPUs (Intel Xeon).", "Together these used 9.7 vCPU-hours."]}}